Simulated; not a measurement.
{"formula": "BaYCuS3", "space_group": "Cmcm", "property": "lattice thermal conductivity", "of": {"temperature_K": 600}, "method": {"name": "the phonons' Boltzmann equation with three-phonon, four-phonon and isotope scattering, and wave-like tunnelling between branches, on forces from r²SCAN", "program": "The DFT code, phono3py 4.13 and FourPhonon 1.3, with our own scripts for the force constants", "known_error": "In our test of r²SCAN near 300 K on 7 crystals with such strongly damped phonons, it was typically a factor of 1.4 from the measured value, and mostly too low."}, "notes": ["The crystal is taken as perfectly ordered, and any mixing of its elements on one kind of site, as in a solid solution, would usually lower the conductivity, and greatly if their masses differ widely.", "The conductivity is a mean over directions, for the perfect lattice as it is at 0 K, whether or not that survives to this temperature.", "The force constants were fitted to the forces in 118 randomly displaced supercells, with Born charges found by perturbation theory with r²SCAN.", "The strongest bonds set the cubic forces' share, which says little of a loosely held atom.", "The carriers' medians are weighted by the heat that each mode carries, and that of the free path needn't be the product of the other two. These medians follow whichever modes still carry the heat, so more scattering can raise them.", "Branches are counted from the lowest at each wavevector.", "The phonons' mesh has 750 wavevectors, and a listed mode's share of the heat is that of all its equivalent wavevectors together. The modes nearest Γ also stand for the longer waves that the mesh misses, so their shares, and those of the lowest frequencies, depend on the mesh. The four-phonon rates are sampled at random, so the lifetime and share of a mode that is scattered mostly that way can be far off.", "Tunnelling between branches is in the conductivity, and is left out of the shares of the heat and of the medians.", "The grains' walls are taken to scatter every phonon. The values by axis within one grain have the bulk crystal's tunnelling.", "An element's sites are numbered in the order in which the structure lists them.", "Wavevectors q are in the reciprocal axes of the conventional cell. After ≡ comes the shortest equivalent one.", "The remaining notes are on the crystal's structure and ground state.", "r²SCAN puts Cu's and Ag's filled d levels too high, so such a compound's gap is typically 0.6 to 1.1 eV too narrow, and can close."], "caution": "Some of these results are doubtful; see the notes after them.", "values": {"conductivity_W_per_m_K": 1.2, "conductivity_by_axis_W_per_m_K": {"a": 1.6, "b": 0.86, "c": 1.1}, "isotopically_pure_conductivity_W_per_m_K": 1.2, "conductivity_in_100_nm_grains_W_per_m_K": 1.0, "conductivity_by_axis_within_one_100_nm_grain_W_per_m_K": {"a": 1.4, "b": 0.66, "c": 1.0}, "frequency_below_which_heat_is_carried_in_100_nm_grains_cm-1": {"50%": 66, "90%": 155}, "percent_of_heat_by_the_lowest_three_branches_in_100_nm_grains": 47, "lattice_thermal_diffusivity_mm2_per_s": 0.69, "isochoric_heat_capacity_MJ_per_m3_K": 1.76, "heat_carriers": {"median_free_path_nm": 6.4, "median_speed_km_per_s": 2.3, "median_lifetime_ps": 3.6, "percent_of_heat_capacity_that_carries_half_the_heat": 1.5}, "frequency_below_which_heat_is_carried_cm-1": {"50%": 55, "90%": 148}, "percent_of_heat_by_frequency_cm-1": {"0 to 25": 19, "25 to 50": 28, "50 to 75": 16, "75 to 100": 13, "100 to 125": 6, "125 to 150": 9, "150 to 175": 4, "175 to 200": 0, "200 to 225": 1, "225 to 250": 1, "over 250": 4}, "percent_of_heat_by_branch": {"1": 15, "2": 16, "3": 24, "4": 4, "5": 6, "6": 4, "7 to 36": 31}, "modes_that_carry_the_most_heat": [{"branch": 3, "at": "q = (0, 1/5, 0)", "equivalent_wavevectors": 2, "frequency_cm-1": 21, "speed_km_per_s": 4.3, "lifetime_ps": 41, "percent_of_heat": 4.5}, {"branch": 3, "at": "q = (1/15, 0, 0)", "equivalent_wavevectors": 2, "frequency_cm-1": 28, "speed_km_per_s": 5.0, "lifetime_ps": 17, "percent_of_heat": 3.0}, {"branch": 2, "at": "q = (1/15, 1/5, 0)", "equivalent_wavevectors": 4, "frequency_cm-1": 20, "speed_km_per_s": 2.6, "lifetime_ps": 28, "percent_of_heat": 2.2}, {"branch": 3, "at": "q = (1/15, 1/5, 0)", "equivalent_wavevectors": 4, "frequency_cm-1": 37, "speed_km_per_s": 4.8, "lifetime_ps": 7.5, "percent_of_heat": 2.0}, {"branch": 2, "at": "q = (0, 0, 1/5)", "equivalent_wavevectors": 2, "frequency_cm-1": 18, "speed_km_per_s": 2.7, "lifetime_ps": 31, "percent_of_heat": 1.9}, {"branch": 1, "at": "q = (1/15, 0, 0)", "equivalent_wavevectors": 2, "frequency_cm-1": 15, "speed_km_per_s": 2.7, "lifetime_ps": 36, "percent_of_heat": 1.9}, {"branch": 3, "at": "q = (1/15, 0, 1/5)", "equivalent_wavevectors": 4, "frequency_cm-1": 39, "speed_km_per_s": 3.9, "lifetime_ps": 6.9, "percent_of_heat": 1.4}, {"branch": 3, "at": "q = (0, 0, 1/5)", "equivalent_wavevectors": 2, "frequency_cm-1": 31, "speed_km_per_s": 3.8, "lifetime_ps": 11, "percent_of_heat": 1.4}], "heat_capacity_weighted_anharmonic_linewidth_percent_of_frequency": 5.6, "that_linewidth_without_four_phonon_scattering_percent": 3.5, "cubic_forces_at_classical_thermal_displacements_percent_of_harmonic": 27, "four_phonon_percent_of_heat_carrying_phonons_scattering": 22, "tunnelling_percent_of_conductivity": 15}, "structure": {"cell": {"a": 4.012, "b": 13.524, "c": 10.242}, "sites": [["Ba", "4c", 0, 0.256, 0.25], ["Y", "4a", 0, 0, 0], ["Cu", "4c", 0, 0.5322, 0.25], ["S", "4c", 0, 0.9347, 0.25], ["S", "8f", 0, 0.3687, 0.5644]], "relaxed_in": "r²SCAN", "starting_structure": "a calculated one from the Materials Project"}, "ground_state": {"method": "r²SCAN", "program": "dft", "energy_above_hull_meV_per_atom": 0, "magnetic_order": "none"}, "notes_on_the_results": {"notes": ["The conductivity would be 32% higher without four-phonon scattering, and 1% lower in the relaxation-time approximation.", "Our own correction for the longest sound waves, which phono3py's mesh samples poorly, gives 10% of the conductivity.", "Tunnelling isn't calculated again for the mean values without four-phonon scattering, with one isotope of each element and in grains, but is held at 0.18 W/(m K).", "By the fitted force constants, the lowest optical mode at Γ is 62 cm⁻¹, with 50% of its kinetic energy on Ba, 22% on Y, 16% on S (10% on S2) and 12% on Cu; and the lowest mode of the waves that double the cell, at the zone-boundary point q = (1, 0, 0) ≡ (0, 1, 0), is 22 cm⁻¹, moving the atoms mostly along c, with 43% of its kinetic energy on Ba, 24% on Y, 22% on S (18% on S2) and 11% on Cu. Under 40 cm⁻¹ the fit can be off by tens of cm⁻¹, and can hide a weak instability.", "At 600 K its phonons are strongly damped. Heat then also shifts their frequencies, which is left out, and can change the value by a third or more.", "A separate calculation of its harmonic spectrum, by frozen waves, found no imaginary mode at its own wavevectors."]}, "run_times": {"this_property": ["Drawing of randomly displaced supercells: 2 s on 4 vCPUs (AMD EPYC).", "r²SCAN single point, 98 runs: from 10 s (48 atoms, 6 k-points) to 49 s (60 atoms, 24 k-points) on 16 vCPUs (AMD EPYC), summing to 26 min.", "r²SCAN single point, 24 runs: from 20 s (48 atoms, 4 k-points) to 32 s (36 atoms, 2×2×2 k-mesh) on 4 vCPUs (AMD EPYC), summing to 11 min.", "r²SCAN DFPT permittivity and Born charges with their ground state (12 atoms, 81 k-points, further k-points of its own for the field's response): 39 s on 16 vCPUs (AMD EPYC).", "phono3py and FourPhonon, phonon Boltzmann transport with three-phonon scattering and randomly sampled four-phonon processes, after a fit of force constants to given forces (12 atoms, 750 three-phonon q-points): 3.5 min on 16 vCPUs (AMD EPYC).", "Together these used 8.7 vCPU-hours."]}}